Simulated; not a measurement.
{"formula": "LiHgI", "space_group": "Cmcm", "property": "spin–orbit splittings at the band edges", "method": {"name": "r²SCAN with spin–orbit coupling", "program": "dft", "known_error": "In our tests on 11 semiconductors with no atom heavier than tellurium, r²SCAN's split-off energies were typically 5% under the measured ones (in Carrier and Wei, arXiv:cond-mat/0403409), while its gaps are usually too narrow, and its spin splittings have had only one test against measurement (Sakano et al., arXiv:1205.3005)."}, "notes": ["The bands, and so the gap, were made self-consistent with spin–orbit coupling, with no atom moved.", "The crystal has an inversion, which with time reversal keeps every level twofold, so no band's spins are split.", "Coordinates of k are in the reciprocal axes of the conventional cell.", "The remaining notes are on the crystal's structure and ground state.", "The gap in r²SCAN+rVV10 is typically 20 to 30% too narrow, by our tests."], "caution": "The crystal's structure or ground state is in some doubt; see the notes after the results.", "structure": {"cell": {"a": 4.238, "b": 17.231, "c": 5.69}, "sites": [["Li", "4c", 0, 0.2155, 0.25], ["Hg", "4c", 0, 0.0363, 0.25], ["I", "4c", 0, 0.8174, 0.25]], "relaxed_in": "r²SCAN+rVV10", "starting_structure": "a calculated one from the Alexandria database"}, "values": {"r²SCAN_gap_without_the_coupling_eV": 1.55, "r²SCAN_gap_with_the_coupling_eV": 1.49, "valence_top_at": "near k = (0.47, 0.08, 0)", "conduction_bottom_at": "near k = (0.5, 0.17, 0)", "valence_spin_splitting_meV": 0, "valence_spin_splitting_coefficient_α_eV_Å": 0, "conduction_spin_splitting_meV": 0, "conduction_spin_splitting_coefficient_α_eV_Å": 0}, "ground_state": {"method": "r²SCAN+rVV10", "program": "dft", "energy_above_hull_meV_per_atom": 178, "magnetic_order": "none"}, "notes_on_the_results": {"notes": ["Without the coupling, neither edge is a threefold level that lies clear of the other bands, so no split-off energy is given.", "The remaining notes are on the crystal's structure and ground state.", "The crystal's relaxation moved far from the starting structure.", "The crystal's strongest bonds, judged by their lengths, formed layers before its relaxation, and now form a three-dimensional network."]}, "run_times": {"this_property": ["r²SCAN single point, 2 runs (6 atoms): 10 s (48 k-points) and 15 s (216 k-points) on 4 vCPUs (Intel Xeon).", "r²SCAN single point with band energies, 3 runs (6 atoms, 48 k-points): from 11 s (bands at 34 k-points) to 16 s (bands at 64 k-points) on 4 vCPUs (Intel Xeon), summing to 38 s.", "r²SCAN+SOC single point with band energies (6 atoms, 48 k-points, with a search for the band edges over many further k-points): 6 s on 16 vCPUs (Intel Xeon).", "Together these used 5.8 vCPU-minutes."]}}